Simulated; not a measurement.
{"formula": "SiO2", "space_group": "P3_221", "property": "point defect", "of": {"defect": "As on Si's site"}, "method": {"name": "HSE06 supercell at one k-point, with the atoms relaxed from where r²SCAN left them after a search in PBEsol, and corrected for its size, with r²SCAN's changes of energy in a larger supercell of 162 atoms", "program": "VASP 6.6.1, with our DFT code for the band gap and the permittivities, and pydefect 0.10.1 for the correction", "known_error": "Twenty donors' levels were 0.13 eV from measured ones on average, but the eight deeper than 0.1 eV were 0.3 off and the worst 1.2; those tests had no larger supercell and no relaxation in the hybrid."}, "notes": ["Charges from +1 to −1 were calculated, in a supercell of 72 atoms whose images lie 9.8 Å apart. There, at one mean-value k-point, away from Γ, VASP relaxed ten defect structures with PBEsol, and then, with r²SCAN, the best at each charge that the defect held. A relaxation stops, often at its first step in the second functional, once it is predicted to gain under 4 meV more in the first or 8 meV in the second, and that gain is counted. One that runs out of steps may have up to 50 meV left. The size correction (after Kumagai and Oba) uses a static permittivity of 4.4 to 4.6 by axis.", "Only the nearest neighbours are listed, so longer bonds may be left out.", "The remaining notes are on the crystal's structure and ground state.", "The gap in r²SCAN is typically 20 to 30% too narrow, by our tests."], "caution": "Some of these results are doubtful; see the notes after them.", "structure": {"cell": {"a": 4.923, "c": 5.418}, "sites": [["Si", "3a", 0.4693, 0, "2/3"], ["O", "6c", 0.1448, 0.7315, 0.5483]], "relaxed_in": "r²SCAN", "starting_structure": "a measured one from the Crystallography Open Database"}, "values": {"host_band_gap_eV": 7.81, "stable_charges": [1, 0, -1], "transition_levels": [{"charges": "+1/0", "above_valence_band_eV": 4.3, "below_conduction_band_eV": 3.51}, {"charges": "0/-1", "above_valence_band_eV": 4.46, "below_conduction_band_eV": 3.35}], "capture_of_a_carrier": {"charge_before": 0, "captures": "hole", "zero_phonon_line_eV": 4.3, "relaxation_energy_eV": 2.64, "mean_phonon_energy_meV": 67, "huang_rhys_factor": 39.6, "classical_barrier_to_nonradiative_capture_eV": 0.26, "emission_peak_if_radiative_eV": 1.67, "emission_width_at_300_K_eV": 1.06}}, "ground_state": {"method": "r²SCAN", "program": "our DFT code", "energy_above_hull_meV_per_atom": 0, "magnetic_order": "none"}, "notes_on_the_results": {"notes": ["VASP then relaxed the perfect cell and three of the defect's structures in HSE06, on the same lattice. The perfect cell's atoms moved by up to 0.02 Å, which gained 0.05 eV, and the defect's structures were given the same moves beforehand. The valence-band top is the perfect cell's highest level, moved by r²SCAN's step from its k-point to the true top. The gap of 7.81 eV is HSE06's by our DFT code on r²SCAN's structure, plus the 0.03 eV by which relaxing widened it at the cell's k-point.", "With r²SCAN, VASP also relaxed the states that are stable or nearly so in a larger supercell, of 162 atoms whose images lie 13.8 Å apart, and corrected them likewise. That changed their energies by +0.02 eV at +1, −0.07 eV at 0 and −0.11 eV at −1. HSE06 wasn't run in that cell, and its energies at those charges are given the same changes.", "As the Fermi level rises through the gap, the defect's charge goes from +1 to 0, then −1. (+1/0) lies 4.30 eV above the valence-band top and 3.51 eV below the conduction-band bottom. (0/−1) lies 4.46 eV above the valence-band top and 3.35 eV below the conduction-band bottom.", "Counting from the valence-band top, the study from r²SCAN's energies, in HSE06's gap of 7.78 eV on r²SCAN's structure, has (+1/0) at 4.21 eV; (0/−1) at 4.51 eV.", "At a charge of +1, it has 4 O at 1.67 Å, where Si had 4 O at 1.61 Å. At a charge of 0, with one unpaired electron and 88% of the atoms' spin on one As and two O, it has 4 O at 1.74 to 1.85 Å, where Si had 4 O at 1.61 Å. At a charge of −1, it has 4 O at 1.80 to 2.06 Å, where Si had 4 O at 1.61 Å, and lies 0.4 Å off the site, and one O atom has moved 1.0 Å off its site.", "The defect's own relaxation in HSE06 gained 0.01 eV at +1, 0.01 eV at 0 and 0.02 eV at −1.", "At a charge of 0 the defect can capture a hole from the valence-band top, which frees 4.30 eV. The atoms then move, by 4.7 amu^½ Å in mass-weighted distance, and give 2.64 eV to phonons, so the emission peaks at 1.67 eV. Of that relaxation, 0.38 eV is the correction for the cell's size, mostly for the ions' polarisation beyond it. The motion and its forces are only those within the cell. By the forces that set off that motion, the phonons' mean energy is 67 meV, and so the Huang–Rhys factor is 40. That makes the band 0.99 eV wide at half its height in the cold, and 1.06 eV at 300 K. The two states' parabolas cross 0.26 eV up, which is the classical barrier to capture without light. Any error in HSE06's gap passes into these energies. Stiff modes rule the phonons' mean energy, so the Huang–Rhys factor is a lower bound. In our one test, HSE06 put the emission of C in GaN 0.6 eV too low.", "The charge 0 is stable by only 0.08 eV, which is within this method's error, so it may not be stable at all. HSE06 often makes so wide a gap too narrow, by a few tenths of an eV or, in the widest, by over 2 eV, so levels may lie further from one edge or both than is given, and one just inside the true gap may be missed."]}, "run_times": {"this_property": ["Our DFT code, r²SCAN single point (9 atoms, 5×5×5 k-mesh): 3 s on 4 vCPUs (AMD EPYC).", "Our DFT code, HSE06 single point with band energies (9 atoms, 4×4×4 k-mesh, bands at 3 k-points): 11 s on 16 vCPUs (AMD EPYC).", "Our DFT code, r²SCAN single point with band energies (9 atoms, 180 k-points, bands at 4 k-points): 4 s on 4 vCPUs (AMD EPYC).", "Our DFT code, r²SCAN DFPT Γ-point phonons, permittivity and Born charges with their ground state (9 atoms, 5×5×5 k-mesh, 5×5×5 k-mesh for the density and further k-points of its own for the field's response): 11 s on 16 vCPUs (AMD EPYC).", "pydefect, finite-size charge corrections, 15 runs: 1 to 3 s each on 4 vCPUs, summing to 31 s.", "Its runs, timed or not, include those on the perfect crystal, and the semilocal search for the defect's structures."]}}